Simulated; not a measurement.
{"formula": "LiYbCu2P2", "space_group": "P-3m1", "property": "orbital make-up of the electronic states", "method": {"name": "r²SCAN, with Löwdin's projections of the states", "program": "our DFT code", "known_error": "In our tests on 61 crystals, our DFT code and VASP agreed within 0.05 eV on a centre and 1 point on a share nine times in ten, but another choice of orbitals often changes a share by 10 to 60% of itself, and typically moves a centre by 0.1 eV, or by 0.3 for an early metal's d and 0.7 for a metal's p."}, "notes": ["Our DFT code projects the states on free atoms' orbitals, made orthogonal by Löwdin's method, and our own script averages over energy, so counts and shares are approximate.", "A shell's centre is the mean energy of the middle 80% of its filled states, over all its element's atoms, and its marks are the means around their 10% and 90% points. Its count includes its share of the bonds, so a formally empty shell has one too.", "Energies are from the Fermi level, and states are counted down to −12 eV, or −17 for Yb 5d and P 3p. A shell may have gaps between its marks, so its centre is a mean and needn't be a level. Weight in a distant band can pull a mark far out, and the centre too.", "Densities of states are of both spins, and are converged to about 5%, except beside narrow peaks and in dips. Those at the Fermi level are averaged over about 0.1 eV, so beside a steep edge they take in its tail.", "The rest of the states lies in shells that aren't named, such as most elements' outer s, or in no orbital, as between the atoms. Most metals' empty p shells aren't projected on, so their neighbours' counts and shares take in part of that weight.", "The d shell of Yb is wide enough to take in part of the neighbours' states, so its weight in the filled states and at the Fermi level can be too high.", "These states are calculated without spin–orbit coupling, which would split Yb 4f.", "The remaining notes are on the crystal's structure and ground state.", "r²SCAN binds trivalent Yb too weakly, by about 0.6 eV for each Yb atom beyond its usual error, and divalent YbCl₂ by 0.4, in our tests against measurement. It also puts Yb's filled 4f levels too high, which narrows the gap of a compound of divalent Yb or closes it."], "caution": "The crystal's structure or ground state is in some doubt; see the notes after the results.", "structure": {"cell": {"a": 3.955, "c": 6.537}, "sites": [["Li", "1a", 0, 0, 0], ["Yb", "1b", 0, 0, 0.5], ["Cu", "2d", "1/3", "2/3", 0.1642], ["P", "2d", "1/3", "2/3", 0.7641]], "relaxed_in": "r²SCAN", "starting_structure": "a calculated one from the Materials Project"}, "values": {"filled_shells": {"Yb 5d": {"electrons_per_atom": 2.2, "centre_eV": null, "lower_mark_eV": null, "upper_mark_eV": -0.7}, "Yb 4f": {"electrons_per_atom": 13.5, "centre_eV": -0.75, "lower_mark_eV": -1.2, "upper_mark_eV": -0.3}, "Cu 3d": {"electrons_per_atom": 9.7, "centre_eV": -3.26, "lower_mark_eV": -4.5, "upper_mark_eV": -1.8}, "P 3p": {"electrons_per_atom": 4.2, "centre_eV": -3.48, "lower_mark_eV": -5.7, "upper_mark_eV": -0.7}}, "states_at_the_fermi_level_per_eV_per_atom": 0.69, "mean_states_per_eV_per_atom_in_ranges_from_the_fermi_level": {"−1.5 to 0 eV": 1.92, "−0.3 to 0 eV": 0.84, "0 to 0.3 eV": 0.39, "0 to 1.5 eV": 0.13}, "shares_at_the_fermi_level_percent": {"Yb 4f": 69, "P 3p": 17, "Cu 3d": 7, "Yb 5d": 4, "the rest": 3}, "states_at_the_fermi_level_per_eV_per_atom_of_its_element": {"Yb 5d": 0.18, "Yb 4f": 2.85, "Cu 3d": 0.14, "P 3p": 0.34}}, "ground_state": {"method": "r²SCAN", "program": "our DFT code", "energy_above_hull_meV_per_atom": 0, "magnetic_order": "antiferromagnetic"}, "notes_on_the_results": {"notes": ["Part of Yb 5d lies far down, among the s bands, which pull its lower mark down to −11.1 eV, and can pull its centre too, which comes out at −4.32 eV, so neither is given as a value.", "Within 1.5 eV of the Fermi level the density of states, per eV and atom and averaged over about 0.1 eV, is highest (5.50) at −0.85 eV. It stays above half of that from −0.97 to −0.73 eV. Within 1.5 eV of the Fermi level it is lowest (0.019) at +1.00 eV.", "The remaining notes are on the crystal's structure and ground state.", "DFT often gives a metal weak moments that the real one lacks, so this one's may not be real.", "Spin–orbit coupling takes the ground state's density of states at the Fermi level from 0.69 to 0.98 per eV per atom. So large a change may come from a sharp peak, and is then unreliable.", "Spin–orbit coupling takes the ground state's largest spin moment from 0.38 to 0.23 μB."]}, "run_times": {"this_property": ["Our DFT code, r²SCAN single point with density of states (12 atoms, 270 k-points, 1,700-point k-mesh for the density of states, spin-polarised): 95 s on 16 vCPUs (AMD EPYC)."]}}